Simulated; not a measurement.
{"formula": "Sc6Bi5Te", "space_group": "C2/m", "property": "optical response and colour of a metal", "method": {"name": "r²SCAN+rVV10", "program": "dft", "known_error": "In our tests on 21 metals, its reflectance near 633 nm missed the measured one by 4 percentage points in the median, but by 19 to 28 in copper, TiN and AuAl₂, and in an earlier test by 38 in VN."}, "notes": ["The spectrum is that of independent particles, without local fields or spin–orbit coupling. The free electrons' damping isn't calculated, but taken as 0.1 eV. The transitions between bands are smeared by 0.1 eV, and their lifetimes, which would smooth peaks and dips, are left out.", "A reflectance is a flat surface's at normal incidence, and the colour is that of its mirror reflection in daylight. They and ε are means over polarisations. The film is free-standing and has that mean ε, and the sunlight is AM1.5G. The sphere is far smaller than the wavelength, and a value for a range is a mean over photon energy.", "The lowest plasmon is taken as the first energy at which ε₁ rises through zero with an ε₂ under 2, or under 5 if that zero is sharp. The strongest peak of energy loss can lie far higher. Over 8 eV ε₁ often grazes zero, so the plasmon can be many eV wide, and another zero could have counted. Its energy hasn't been tested against measurement."], "structure": {"cell": {"a": 7.298, "b": 12.656, "c": 7.299, "beta": 109.45}, "sites": [["Sc", "4i", 0.2486, 0, 0.7513], ["Sc", "8j", 0.2488, 0.1675, 0.249], ["Bi", "2a", 0, 0, 0], ["Bi", "4g", 0, 0.3338, 0], ["Bi", "4h", 0, 0.1667, 0.5], ["Te", "2d", 0, 0.5, 0.5]], "relaxed_in": "r²SCAN+rVV10", "starting_structure": "a calculated one from the Alexandria database"}, "values": {"unscreened_plasma_energy_of_free_electrons_eV": 3.0, "polarisation_of_plasmon_and_onset": "none, as they are those of the mean ε", "lowest_plasmon_eV": 15.59, "interband_onset_eV": null, "reflectance_percent": {"450 nm": 46, "550 nm": 44, "633 nm": 45, "650 nm": 44}, "permittivity_at_633_nm": {"ε1": 11, "ε2": 16}, "interband_ε2": {"0.5 eV": 4.7, "0.75 eV": 9.0, "1 eV": 12, "1.25 eV": 12, "1.5 eV": 13, "2 eV": 16, "3 eV": 15, "5 eV": 8.3}, "colour_CIELAB": {"L*": 73, "a*": 1, "b*": -1, "C*": 1}, "sunlight_absorbed_by_an_opaque_piece_percent": 56, "daylight_through_a_10_nm_film_percent": 27, "width_of_hyperbolic_range_eV": 0.0, "absorption_of_a_small_sphere_in_water_um2_per_um3": {"400 to 700 nm": 12, "700 to 1350 nm": 4.7}, "mean_interband_ε2_from_800_to_2500_nm": 11}, "ground_state": {"method": "r²SCAN+rVV10", "program": "dft", "energy_above_hull_meV_per_atom": 5, "magnetic_order": "none"}, "notes_on_the_results": {"notes": ["The mean ε₁ first rises through zero at 0.62 eV, but with an ε₂ of 11 that is too damped to count as a plasmon. The lowest zero that is sharp, or has little loss, is the plasmon at 15.59 eV.", "Up to 8 eV, the mean ε₂ of the transitions between bands has a local peak of 16 at 2.1 eV. It is already over 1 at 0.3 eV, the lowest energy that is looked at, so no onset is given. A clear window, in which it stays under 1 just above the plasmon, is looked for only where the plasmon lies under 5 eV.", "The absorption of a small sphere of it in water has no strong, clear peak between 0.5 and 5 eV, but rises to 56 μm² per μm³ by 5 eV. The sphere's plasmon needs ε₁ near −3.5 and a small ε₂.", "From 4.55 eV to 4.83 eV, ε₁ is negative for one polarisation and positive for another. But to count as hyperbolic it has to be larger in size than ε₂ in both, and no such range is 0.05 eV wide. Within that stretch it comes nearest at 4.68 eV, where ε is −0.37 + 8.5i at 51° from c and 0.15 + 8.4i at 32° from a."]}, "run_times": {"this_property": ["r²SCAN+rVV10 single point with independent-particle optics (12 atoms, 192 k-points, 118 empty bands): 45 min on 16 vCPUs (AMD EPYC)."]}}